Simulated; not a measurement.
{"series": "Cu between the atoms in Al2O3, at each charge, as a scatterer of heat", "what_changes": "the charge", "about": "These values are gathered from the members' own records, and the series may have further members that aren't given here. A pair of members is compared in the methods that have both. The methods disagree on it if two put it in opposite orders, each by more than any stated margin, and it's otherwise too close to tell if one is within that margin. Signs are counted likewise. A percentage is null where the mean size is within the margin. Agreement between methods doesn't show that they're right.", "quantities": [{"quantity": "the thermal resistivity that 1e20 defects per cm³ add at 300 K, in m K/kW", "methods_and_checks": ["Each value is from VASP's force constants in that method, our T-matrix for one defect, and phono3py's Boltzmann equation, with our own sum over the three lowest branches. HSE06 and PBEsol take part of their force constants from r²SCAN, so the three aren't independent. Scattering by free carriers is left out, and for dopants that give them the measured added resistivity is typically four times r²SCAN's. For other impurities r²SCAN's is typically off by a factor of 1.6, either way. Both missed our pass mark of 1.5. Defects nearly always lower the conductivity, so the tally of signs says little here."], "members": [{"member": "a charge of +2", "r²SCAN": 17.9, "HSE06": 11.3, "PBEsol": 12.4}, {"member": "a charge of +1", "note": "It's rough in r²SCAN and PBEsol, for a reason that its own record gives.", "r²SCAN": 7.8, "HSE06": 8.17, "PBEsol": 7.59}], "agreement": {"all methods": {"on_each_member's_sign": {"agree": 2, "disagree": 0}, "on_each_pair's_order": {"agree": 1, "disagree": 0}}, "HSE06 against r²SCAN": {"on_each_member's_sign": {"agree": 2, "disagree": 0}, "on_each_pair's_order": {"agree": 1, "disagree": 0}, "mean_difference": -3.11, "mean_absolute_difference_as_percent_of_the_mean_size": 27.1, "mean_absolute_difference_in_changes_between_members_as_percent_of_their_mean_size": 69.0}, "PBEsol against r²SCAN": {"on_each_member's_sign": {"agree": 2, "disagree": 0}, "on_each_pair's_order": {"agree": 1, "disagree": 0}, "mean_difference": -2.85, "mean_absolute_difference_as_percent_of_the_mean_size": 22.2, "mean_absolute_difference_in_changes_between_members_as_percent_of_their_mean_size": 52.4}}}, {"quantity": "the fall in the conductivity, as a mean over directions, at 300 K with 1e20 defects per cm³, in per cent", "methods_and_checks": ["Each value is from VASP's force constants in that method, our T-matrix for one defect, and phono3py's Boltzmann equation, with our own sum over the three lowest branches. HSE06 and PBEsol take part of their force constants from r²SCAN, so the three aren't independent. Scattering by free carriers is left out, and for dopants that give them the measured added resistivity is typically four times r²SCAN's. For other impurities r²SCAN's is typically off by a factor of 1.6, either way. Both missed our pass mark of 1.5. Defects nearly always lower the conductivity, so the tally of signs says little here."], "members": [{"member": "a charge of +2", "r²SCAN": 41.0, "HSE06": 29.3, "PBEsol": 30.8}, {"member": "a charge of +1", "note": "It's rough in r²SCAN and PBEsol, for a reason that its own record gives.", "r²SCAN": 23.2, "HSE06": 23.0, "PBEsol": 21.4}], "agreement": {"margin": 1.0, "all methods": {"on_each_member's_sign": {"agree": 2, "disagree": 0}, "on_each_pair's_order": {"agree": 1, "disagree": 0}}, "HSE06 against r²SCAN": {"on_each_member's_sign": {"agree": 2, "disagree": 0}, "on_each_pair's_order": {"agree": 1, "disagree": 0}, "mean_difference": -5.95, "mean_absolute_difference_as_percent_of_the_mean_size": 18.5, "mean_absolute_difference_in_changes_between_members_as_percent_of_their_mean_size": 64.6}, "PBEsol against r²SCAN": {"on_each_member's_sign": {"agree": 2, "disagree": 0}, "on_each_pair's_order": {"agree": 1, "disagree": 0}, "mean_difference": -6.0, "mean_absolute_difference_as_percent_of_the_mean_size": 18.7, "mean_absolute_difference_in_changes_between_members_as_percent_of_their_mean_size": 47.2}}}]}